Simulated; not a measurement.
{"material": "amorphous Si₅₂Li₃₅Al₁₃ oxide", "family": "silicate glasses and oxynitrides", "design": {"base": "Si", "second": "Al", "second_percent": 13, "third": "Li", "third_percent": 35, "fourth": null, "fourth_percent": 0, "nitrogen": 0}, "nominal_atomic_percent": {"Al": 5.39, "Li": 14.52, "O": 58.51, "Si": 21.58}, "method": "One cell of this glass, which learned potentials quenched from the melt and DFT then relaxed. One cell's values scatter about the glass's. Springs kept the hot anions from pairing. So fast a quench leaves more disorder than a real glass has, and the composition may really crystallise or unmix. VASP then calculated the cells in r²SCAN+rVV10 at one k-point, without spin. A cell counts as relaxed if no force is over 0.15 eV/Å. A learned potential proposes how the ions follow a strain or a field, and directions in which it slides are pinned. That can leave one cell's modulus a fifth too high. The moduli are Voigt's averages, an upper bound. Neighbours are counted within 1.32 times the cation's usual distance to its three nearest anions, and their means are over the cations. The mean bond length averages each kind of bond's median. The formation energy is from the elements' crystals and molecules, whose runs had their own cutoff and k-meshes, with no correction. The electrons' responses are plain r²SCAN's. The spectrum is of independent electrons on a finer mesh, with the empty bands raised by HSE06's shift. Tauc's line is fitted where α is 30,000 to 200,000 per cm, and no gap is given where it ends well below the cells' lowest transitions. The index is at 633 nm, from ε∞ in a finite field, with that spectrum's dispersion.", "check_against_measurements": {"summary": "Against measurements on dense films and bulk glasses of oxides and oxynitrides, this method's mean error, and its root-mean-square error in a change, were: density 1% low and 5% (45 cases); Young's modulus 18% low and 21% (29 cases); index 1% high and 3% (34 cases); dielectric constant κ 3% low and 37% (76 cases); Tauc gap 13% low and 23% (31 cases, and 1 with no value). Over amorphous materials of all sorts, they were 1% high and 2% for 50 bond lengths, and 1% high and 13% for 53 coordination numbers. No formation energy or thermal conductivity was compared.", "properties": {"density": {"bar": "met", "least_change_taken_as_resolved": "12%"}, "Young's modulus": {"bar": "missed, with an error in a change of 21% (23% among films), against a bar of 11% and 64% for predicting no change", "least_change_taken_as_resolved": "26%"}, "refractive index": {"bar": "missed, with an error in a change of 4.1% among films, against a bar of 3.5% and 19% for predicting no change", "least_change_taken_as_resolved": "7%"}, "dielectric constant κ": {"bar": "missed, with an error in a change of 37% (45% among films), against a bar of 15% and 90% for predicting no change", "least_change_taken_as_resolved": "45%"}, "Tauc gap": {"bar": "missed, with an error in a change of 23%, against a bar of 9% and 39% for predicting no change", "least_change_taken_as_resolved": "26%"}, "mean bond length": {"bar": "missed, with an error in a change of 2.7% among films, against a bar of 2% and 22% for predicting no change", "least_change_taken_as_resolved": "4%"}, "mean coordination number": {"bar": "missed, with an error in a change of 13% (15% among films), against a bar of 10% and 69% for predicting no change", "least_change_taken_as_resolved": "17%"}}}, "atoms_in_the_cell": {"Al": 6, "Li": 14, "O": 58, "Si": 21}, "density_g_per_cm3": 2.385, "youngs_modulus_gpa": 64.694, "mean_coordination": 3.902, "mean_bond_length_angstrom": 1.789, "formation_energy_ev_per_atom": -2.906, "static_dielectric_constant": 6.108, "refractive_index": 1.529, "tauc_gap_ev": 6.658, "bulk_modulus_gpa": 32.35, "shear_modulus_gpa": 27.725, "electronic_dielectric_constant": 2.309, "hse06_gap_between_levels_at_gamma_ev": 5.811, "failures": [], "structure_from_the_learned_potential": {"cubic_cell_side_angstrom": 10.733, "positions_angstrom": {"Al": [[3.93, 6.758, 9.015], [6.584, 10.033, 2.871], [9.147, 5.824, 6.308], [7.137, 1.676, 7.902], [2.201, 6.328, 4.823], [0.298, 0.406, 2.289]], "Li": [[9.844, 5.389, 0.014], [7.313, 9.062, 0.248], [8.992, 1.971, 0.078], [6.686, 2.669, 4.703], [1.154, 8.084, 3.013], [0.346, 10.633, 4.903], [6.26, 3.035, 10.642], [6.777, 5.589, 4.089], [10.179, 8.347, 10.111], [5.126, 5.553, 5.954], [7.362, 8.228, 5.091], [5.459, 9.864, 6.962], [5.682, 6.45, 1.695], [1.174, 6.448, 8.018]], "O": [[3.503, 2.571, 4.163], [7.881, 5.564, 9.813], [3.077, 7.551, 3.843], [9.151, 9.027, 0.83], [0.378, 0.609, 8.715], [2.924, 5.472, 8.334], [1.787, 9.785, 7.037], [3.295, 5.036, 5.102], [3.242, 6.896, 10.584], [8.025, 3.157, 3.304], [0.745, 5.815, 4.045], [9.597, 4.846, 2.117], [2.005, 2.913, 2.002], [7.295, 0.769, 3.503], [1.261, 0.117, 0.899], [9.675, 1.567, 4.414], [5.61, 7.129, 4.852], [10.457, 9.697, 3.131], [7.234, 9.516, 6.741], [1.332, 3.49, 8.6], [3.973, 9.092, 5.73], [1.944, 7.297, 6.288], [5.618, 4.147, 4.654], [6.929, 3.159, 8.834], [3.676, 9.848, 0.431], [7.774, 2.035, 6.292], [7.933, 4.935, 7.191], [1.586, 8.229, 1.206], [3.032, 0.606, 8.722], [3.093, 4.005, 10.621], [9.528, 3.805, 9.012], [9.801, 0.307, 6.527], [1.672, 5.541, 1.436], [6.346, 7.453, 0.362], [3.952, 3.002, 8.439], [5.54, 0.932, 7.9], [1.551, 0.848, 3.485], [9.963, 7.304, 2.713], [9.522, 9.234, 8.339], [10.326, 2.828, 6.66], [8.8, 7.504, 6.506], [7.866, 8.862, 3.177], [6.142, 10.476, 1.208], [3.698, 8.209, 8.086], [6.953, 5.335, 2.28], [9.552, 1.303, 1.905], [10.655, 5.329, 7.149], [5.537, 6.15, 8.879], [8.929, 5.607, 4.584], [3.936, 4.564, 2.48], [5.123, 9.333, 3.453], [1.615, 9.286, 9.614], [3.952, 1.09, 2.116], [7.887, 3.298, 0.717], [7.479, 7.964, 8.884], [0.509, 6.633, 10.063], [8.476, 0.924, 8.795], [4.87, 1.43, 10.408]], "Si": [[4.134, 4.084, 4.097], [6.748, 6.782, 9.737], [4.669, 0.308, 0.893], [10.007, 5.828, 3.388], [8.022, 4.215, 2.016], [10.688, 3.868, 7.848], [2.748, 1.795, 2.962], [4.358, 1.496, 8.847], [1.721, 10.466, 8.508], [8.186, 8.55, 7.557], [9.286, 8.748, 2.39], [2.688, 4.275, 1.448], [2.849, 8.54, 6.771], [8.591, 1.65, 3.167], [9.686, 0.092, 8.146], [4.491, 8.205, 4.397], [7.986, 4.375, 8.691], [1.731, 6.783, 0.362], [9.33, 1.77, 5.969], [2.085, 9.58, 0.421], [2.819, 4.022, 9.002]]}}, "structure_relaxed_by_dft": {"cubic_cell_side_angstrom": 10.735, "positions_angstrom": {"Al": [[3.931, 6.762, 9.017], [6.59, 10.038, 2.871], [9.153, 5.822, 6.306], [7.133, 1.676, 7.9], [2.204, 6.333, 4.823], [0.3, 0.401, 2.296]], "Li": [[9.831, 5.389, 0.026], [7.311, 9.072, 0.24], [9.001, 1.961, 0.061], [6.696, 2.675, 4.71], [1.161, 8.068, 3.033], [0.371, 10.619, 4.915], [6.255, 3.01, 10.648], [6.782, 5.604, 4.092], [10.174, 8.355, 10.102], [5.133, 5.554, 5.98], [7.367, 8.246, 5.083], [5.455, 9.885, 6.951], [5.663, 6.455, 1.7], [1.17, 6.458, 8.032]], "O": [[3.499, 2.57, 4.174], [7.88, 5.568, 9.813], [3.08, 7.553, 3.84], [9.156, 9.042, 0.827], [0.372, 0.617, 8.721], [2.925, 5.475, 8.342], [1.784, 9.798, 7.035], [3.293, 5.039, 5.111], [3.244, 6.892, 10.59], [8.026, 3.164, 3.3], [0.756, 5.828, 4.028], [9.602, 4.843, 2.107], [2.004, 2.903, 2.009], [7.304, 0.772, 3.496], [1.267, 0.116, 0.908], [9.685, 1.584, 4.41], [5.611, 7.13, 4.863], [10.455, 9.693, 3.137], [7.244, 9.531, 6.737], [1.33, 3.488, 8.62], [3.97, 9.094, 5.731], [1.94, 7.305, 6.282], [5.621, 4.152, 4.654], [6.92, 3.158, 8.836], [3.676, 9.844, 0.435], [7.783, 2.039, 6.295], [7.941, 4.937, 7.193], [1.585, 8.224, 1.209], [3.028, 0.606, 8.732], [3.105, 4.002, 10.629], [9.524, 3.797, 9.012], [9.808, 0.304, 6.524], [1.663, 5.531, 1.431], [6.334, 7.46, 0.353], [3.951, 3.004, 8.439], [5.539, 0.93, 7.903], [1.559, 0.83, 3.494], [9.956, 7.298, 2.699], [9.529, 9.232, 8.336], [10.345, 2.818, 6.666], [8.796, 7.5, 6.498], [7.865, 8.862, 3.175], [6.145, 10.476, 1.208], [3.682, 8.216, 8.095], [6.964, 5.351, 2.272], [9.564, 1.309, 1.902], [10.657, 5.327, 7.153], [5.538, 6.159, 8.862], [8.944, 5.599, 4.582], [3.928, 4.565, 2.491], [5.134, 9.34, 3.463], [1.608, 9.287, 9.615], [3.962, 1.089, 2.126], [7.887, 3.295, 0.714], [7.487, 7.968, 8.882], [0.503, 6.631, 10.063], [8.473, 0.923, 8.791], [4.867, 1.427, 10.412]], "Si": [[4.13, 4.084, 4.104], [6.747, 6.787, 9.73], [4.667, 0.305, 0.898], [10.014, 5.826, 3.378], [8.024, 4.218, 2.012], [10.693, 3.865, 7.854], [2.749, 1.787, 2.971], [4.354, 1.496, 8.847], [1.715, 10.472, 8.511], [8.191, 8.553, 7.552], [9.288, 8.749, 2.389], [2.684, 4.268, 1.452], [2.842, 8.549, 6.773], [8.601, 1.658, 3.163], [9.689, 0.091, 8.145], [4.493, 8.209, 4.398], [7.983, 4.374, 8.695], [1.729, 6.779, 0.364], [9.341, 1.77, 5.968], [2.081, 9.576, 0.422], [2.82, 4.023, 9.012]]}}, "run_times": ["melt and quench on the learned potential PET-MAD-S 1.6 (with VASP's single points, to correct its pressure), 6 runs (99 to 101 atoms): 3,367 to 5,909 s each on 4 vCPUs (AMD EPYC, Intel Xeon).", "r²SCAN+rVV10 relaxation in VASP, 6 runs (99 to 101 atoms): 279 to 900 s each on 16 vCPUs (AMD EPYC).", "r²SCAN response to a field in VASP, 4 runs (99 to 101 atoms): 747 to 1,358 s each on 16 vCPUs (AMD EPYC).", "r²SCAN+rVV10 force constants in VASP, 4 runs (99 to 101 atoms): 443 to 1,631 s each on 16 vCPUs (AMD EPYC, Intel Xeon).", "r²SCAN+rVV10 elastic constants in VASP, 6 runs (99 to 101 atoms): 659 to 884 s each on 16 vCPUs (AMD EPYC, Intel Xeon).", "HSE06 levels in VASP, 4 runs (99 to 101 atoms): 108 to 124 s each on 16 vCPUs (AMD EPYC).", "r²SCAN optical spectrum in VASP, 4 runs (99 to 101 atoms): 397 to 581 s each on 16 vCPUs (AMD EPYC, Intel Xeon)."]}